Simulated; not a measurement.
{"step": "AlH(CH3)2* → Al(CH3)2* + H*", "covered_by": "Cl*, 7 in the cell, or 7.5 a nm²", "face": "NiAl(110)", "about": "Part of a network of reactions for the thermal atomic layer deposition of NiAl on itself. The slab was cut from the crystal at rev-vdW-DF2's lattice (a = 2.881 Å), and is 6.2 Å thick, with its lowest 50% of atoms held and Al and Ni outermost. In rev-vdW-DF2 it had the lowest surface energy of 8 endings of 5 low-index faces that aren't polar, each in its smallest cell, at chemical potentials midway between those of the film's equilibria with its two neighbouring solids. In rev-vdW-DF2's tests of this slab with Cl, CO and an adatom, a finer k-mesh than the energies' moved an energy of adsorption by up to 0.02 eV (1.2%), a wider cell (where the site was the same) by 0.01 eV (1.1%), and more held layers by 0.04 eV (2.9%), where the percentages are of those energies' mean size.", "method": "Plane-wave PAW DFT in our DFT code. rev-vdW-DF2 made the structures and vibrations, from starts that learned potentials proposed, and r²SCAN+rVV10, optB88-vdW and RPBE are single points on those structures. optB88-vdW is close kin to rev-vdW-DF2, so their agreement shows little. RPBE has no dispersion, so it binds large fragments too weakly, to the slab and to each other. A star marks what is adsorbed. Energies are electronic, with no zero-point energy unless they say so. PET-MAD ran with D3 dispersion. The slab is Al32Ni32, with its lowest 32 atoms held, in a cell of 0.94 nm² by 25 Å, with a dipole correction. Its k-mesh is 2×2 shifted for structures and 3×3 for energies, which are extrapolated from a Gaussian smearing of 0.2 eV. Each energy had a search for lower electronic states. rev-vdW-DF2's also tested for a magnet, and the other methods have spin only where it found one. In a bond or a structure the slab's atoms are marked (s) and the layer's (l), and z is from the slab's highest atom under the layer alone. Atoms count as bonded within 1.22 times the sum of their covalent radii plus 0.1 Å, and hollows of different stacking aren't told apart. Wavenumbers are with the slab held still, so by the reduced mass the stretch of a bond to one of its atoms is too low, by up to about half where that atom is much the lighter. The layer is held still too, so the stretch of a heavy atom's bond to one of its light atoms can be several times too low. The layer's copies are spectators, and whatever the equation names is added to them. Every structure has that same count, which stay whole on the slab but are arranged anew, and its energy is taken against the layer alone, as its own search arranged it, which needn't be the lowest way. What is added can squeeze the spectators into the rest of a small cell, which can cost more than on a wide face at this coverage. Only a metal atom that is added, bare or in a complex, may bond to spectators, and not if one of its ligands is their like. Any other bond to one counts as another species, and so as another step. Whether such a layer would form, or last at a process's temperature, isn't tested here. Each reactant and product is at its lowest found, in a cell of its own with the whole layer. But AlH(CH3)2* was sought by landing the free molecule, so a lower form may lie behind a barrier. A path may pass through such a form, and the values still count from the given one.", "the_layer_alone_in_rev-vdW-DF2": {"copies_by_their_bonds": {"Cl to 2 Al and 1 Ni": 7}}, "search": "The learned potential PET-MAD began 18 scans and 40 guesses with the bonds half made, tried tops in 80 further arrangements of the spectators, and refined the lowest. DFT tried 3 of its lowest paths, and a lower one may exist. Moves between sites, of the spectators too, are taken to be faster than the step.", "known_errors": ["Against 15 barriers of small molecules on Ru, Rh, Ir and NiAl, derived from measurements (three are those of functionals that match molecular beams, one of them RPBE), the mean absolute error was 0.41 eV (46% of the mean size) in rev-vdW-DF2, 0.50 (55%) in r²SCAN+rVV10, 0.35 (39%) in optB88-vdW and 0.16 (18%) in RPBE. On average rev-vdW-DF2 put the 7 from the gas 0.56 eV (77%) too low, the 5 splittings on the surface 0.29 eV (31%) too low and the 3 recombinations 0.28 eV (22%) too high. In rev-vdW-DF2, 29 differences between them of over 0.2 eV (0.87 on average) were 58% off, and 86% had the right sign. So rev-vdW-DF2 missed our pass mark (0.2 eV and 25%, with differences under 50% off and 85% right in sign). RPBE met it. Trends between faces are barely tested. No measured case had a halogen, a precursor or a large ligand, or was on Mo or a silicide.", "In all 26 whole reactions that were checked against tabulated enthalpies (of metal halides, carbonyls and RuO₄), all four methods put the way from the gaseous precursor to the film too far uphill, by a mean 1.6 to 1.9 eV a molecule (47% to 57% of the mean size). Their spread doesn't show this error, and how it's shared among the steps is unknown.", "That check is of clean faces. Among spectators only two values were checked, water's binding among O on Ru and CO's barrier to burning among O on Rh (with 0.44 of a layer, against the measured 0.5), and the mean absolute error was 0.18 eV (20% of the mean size) in rev-vdW-DF2, 0.33 (37%) in r²SCAN+rVV10, 0.18 (21%) in optB88-vdW and 0.27 (30%) in RPBE. These are too few for a pass.", "A lower arrangement may exist. A fragment that is no step's reactant has seldom had such a start.", "Of 161 random states and tops on covered faces, a search twice as long from another seed found one lower by over 0.1 eV for 29 (18%), by 1.12 eV at most, and only a higher one for 25. It found one for 1 of the 2 that had none.", "In 14 random cases with no spin in the narrower cells, VASP's r²SCAN+rVV10 gave the saddles' heights over their two ends within 0.008 eV of this program's on average (1.0% of their mean size), and 0.04 eV at worst."], "outcome": "The top is a saddle that was converged on DFT's forces, with a negative curvature along its mode. DFT relaxations from its two sides gave the structures before and after it. Those could stop at 0.05 eV/Å, so either may be a shelf and no true minimum. The saddle's mode hardly changes the reacting Al–H distance, so it's mainly another motion, such as a turn, a slide or an approach to the slab.", "top_above_the_reactants_eV": {"covered": {"rev-vdW-DF2": 0.12, "r²SCAN+rVV10": 0.14, "optB88-vdW": 0.12, "RPBE": 0.14, "range": "0.02 eV, 15% of their mean size (0.02 eV without RPBE)"}, "clean": {"rev-vdW-DF2": 0.06, "r²SCAN+rVV10": 0.05, "optB88-vdW": 0.08, "RPBE": 0.06}}, "top_above_the_free_molecule_eV": {"covered": {"rev-vdW-DF2": -1.53, "r²SCAN+rVV10": -1.85, "optB88-vdW": -1.53, "RPBE": -0.33, "range": "1.52 eV, 116% of their mean size (0.32 eV without RPBE)", "signs": "agree"}, "clean": {"rev-vdW-DF2": -1.72, "r²SCAN+rVV10": -2.04, "optB88-vdW": -1.64, "RPBE": -1.01}}, "top_above_the_products_eV": {"covered": {"rev-vdW-DF2": 0.34, "r²SCAN+rVV10": 0.37, "optB88-vdW": 0.33, "RPBE": 0.32, "range": "0.05 eV, 15% of their mean size (0.04 eV without RPBE)"}, "clean": {"rev-vdW-DF2": 0.17, "r²SCAN+rVV10": 0.19, "optB88-vdW": 0.15, "RPBE": 0.17}}, "reaction_energy_eV": {"covered": {"rev-vdW-DF2": -0.22, "r²SCAN+rVV10": -0.23, "optB88-vdW": -0.21, "RPBE": -0.18, "range": "0.05 eV, 24% of their mean size (0.02 eV without RPBE)", "signs": "agree"}, "clean": {"rev-vdW-DF2": -0.1, "r²SCAN+rVV10": -0.14, "optB88-vdW": -0.07, "RPBE": -0.11}}, "rise_of_the_top_from_the_clean_face_eV": {"rev-vdW-DF2": 0.19, "r²SCAN+rVV10": 0.19, "optB88-vdW": 0.11, "RPBE": 0.68, "range": "0.57 eV, 195% of their mean size (0.08 eV without RPBE)", "signs": "agree"}, "entrance": "PET-MAD pressed the molecule through the layer onto the slab and lifted it off in several ways, and DFT relaxed only the highest point of the lowest one or two, with the height of its centre held and springs that keep its bonds from stretching far, which can raise it. A point whose layer then moved by over 0.8 Å is passed over, so the easiest way in may be lower. It lay 3.3 Å from the slab, and at -0.40 eV against the free molecule in rev-vdW-DF2. So no clear barrier over the gas was seen, but the potential may hide one further in.", "rates": {"about": "By transition-state theory, at kT/h over the highest in free energy of the top and the two sides, with no tunnelling, diffusion or count of equivalent paths. Where two fragments meet, a constant is per site, and is to be multiplied by both coverages. The adsorbate's atoms vibrate harmonically on a rigid slab, with imaginary modes and those under 50 cm⁻¹ raised to that, which understates the entropy of what is loosely bound. They leave out the layer's own vibrations and the entropy of its arrangements.", "°C": [200, 300, 400], "forward": {"rev-vdW-DF2_zero_point_change_to_the_top_eV": -0.02, "rev-vdW-DF2_prefactor_over_the_top_at_300_°C_per_s": "4.9e+12", "log10_rate_constant_per_s": {"rev-vdW-DF2": [11.6, 11.8, 11.9], "r²SCAN+rVV10": [11.4, 11.6, 11.8], "optB88-vdW": [11.5, 11.8, 11.9], "RPBE": [11.4, 11.7, 11.8], "range": [0.2, 0.2, 0.1], "range_without_RPBE": [0.2, 0.2, 0.1]}}, "backward": {"rev-vdW-DF2_zero_point_change_to_the_top_eV": 0.02, "rev-vdW-DF2_prefactor_over_the_top_at_300_°C_per_s": "4.2e+12", "log10_rate_constant_per_s": {"rev-vdW-DF2": [8.8, 9.5, 9.9], "r²SCAN+rVV10": [8.5, 9.2, 9.7], "optB88-vdW": [8.8, 9.5, 10.0], "RPBE": [9.0, 9.6, 10.1], "range": [0.5, 0.4, 0.4], "range_without_RPBE": [0.3, 0.3, 0.3]}}, "from_the_gas": {"about": "Of an ideal gas that is trapped at every collision, and then either leaves or takes this step, on 15 sites a nm². It assumes a free way to where the path begins, which may be a ready hole in the layer, so the real chance may be orders of magnitude lower.", "collisions_per_site_and_s_at_10_Pa": [11000.0, 9600.0, 8900.0], "log10_chance_per_collision_if_the_way_in_is_free": {"rev-vdW-DF2": [0.0, 0.0, 0.0], "r²SCAN+rVV10": [0.0, 0.0, 0.0], "optB88-vdW": [0.0, 0.0, 0.0], "RPBE": [-3.1, -3.5, -3.8], "range": [3.1, 3.5, 3.8], "range_without_RPBE": [0.0, 0.0, 0.0]}}}, "in_rev-vdW-DF2": {"apart": {"AlH(CH3)2*": "Al to 2 Al and 1 Ni; C to 1 Al; H to 1 Ni; Al to a spectator's Cl", "Al(CH3)2*": "Al to 2 Al and 1 Ni; C to 1 Al; Al to a spectator's Cl", "H*": "H to 1 Ni"}, "along_the_path": {"before": {"eV_against_the_top_on_the_structures_mesh": -0.02, "parting_Al1–H10_Å": 1.91, "bonded": "Al to 1 Al and 1 Ni; C to 1 Al; H to 1 Ni; Al to a spectator's Cl"}, "top": {"eV_against_the_top_on_the_structures_mesh": 0.0, "parting_Al1–H10_Å": 1.97, "bonded": "Al to 1 Al and 1 Ni; C to 1 Al; H to 1 Ni; Al to a spectator's Cl"}, "after": {"eV_against_the_top_on_the_structures_mesh": -0.25, "parting_Al1–H10_Å": 2.86, "bonded": "Al to 2 Al and 2 Ni; C to 1 Al; H to 1 Al and 2 Ni; Al to a spectator's Cl"}}, "at_the_top": {"bonds_to_the_slab_Å": {"Al1–Ni(s)": [2.56], "Al1–Al(s)": [2.71], "C2–Al(s)": [2.35], "H10–Ni(s)": [1.52]}, "own_bonds_Å": {"Al1–C2": 2.07, "Al1–C6": 1.95, "Al1–H10": 1.97}, "bader_charge_e": 0.36, "bader_charges_e": {"Al1": 2.22, "C2": -0.9, "C6": -0.7}, "work_function_eV": {"the_layer_alone": 5.04, "with_it": 5.07}, "wavenumbers_cm-1": "77 84 111 130 145 185 206 248 259 324 468 529 631 639 663 680 688 1175 1189 1360 1373 1395 1402 1776 2914 2934 2956 3005 3031 3044", "to_the_nearest_spectators_Å": ["Al1–Cl(l) 2.33", "H3–Cl(l) 2.82", "H5–Cl(l) 2.86"], "structure_Å": "Al1 0.00 0.00 2.19; C2 1.36 -1.54 2.41; H3 1.78 -2.43 1.92; H4 0.71 -1.99 3.19; H5 2.20 -1.03 2.88; C6 -0.30 1.00 3.84; H7 -1.31 1.44 3.84; H8 -0.24 0.32 4.71; H9 0.43 1.81 3.98; H10 -0.08 1.70 1.21; Al(s) 1.13 -1.28 0.09; Ni(s) 0.17 1.04 -0.13; Cl(l) -1.80 -1.48 2.14; Cl(l) 0.08 -4.68 1.71; Cl(l) 4.74 -1.71 1.73"}}, "doubts": ["Some of these results are doubtful; see the notes after them."], "notes_on_the_results": {"doubts": ["On a rigid slab the saddle has no imaginary mode, so its lowest one is left out of the rates."]}, "run_times": ["a search for a fragment's layers with the learned potential PET-MAD (80 atoms): 1,263 s on 16 vCPUs (AMD EPYC).", "anneals by molecular dynamics, and relaxations with a learned potential, and not DFT (71 atoms): 109 s on one shared H100.", "relaxations with a learned potential, and not DFT (71 atoms): 2 s on one shared H100.", "rev-vdW-DF2 relaxation of a slab in our DFT code, 5 runs (71 atoms): 41 to 73 s each on 16 vCPUs (AMD EPYC).", "rev-vdW-DF2 single point on a slab in our DFT code, with a search for lower electronic states, 4 runs (71 to 81 atoms): 23 to 516 s each on 16 vCPUs (AMD EPYC, Intel Xeon).", "a search for a fragment's poses with the learned potential PET-MAD (74 atoms): 594 s on 16 vCPUs (AMD EPYC).", "a search for a step's saddles with the learned potential PET-MAD, 2 runs (74 to 81 atoms): 995 to 1,914 s each on 16 vCPUs (AMD EPYC, Intel Xeon).", "a search for a fragment's poses among spectators with the learned potential PET-MAD (81 atoms): 721 s on 16 vCPUs (Intel Xeon).", "rev-vdW-DF2 search for a saddle and its ends in our DFT code, with the learned potential PET-MAD choosing the steps, 3 runs (81 atoms): 247 to 1,044 s each on 16 vCPUs (Intel Xeon).", "r²SCAN+rVV10 single point on a slab in our DFT code, with a search for lower electronic states, 2 runs (71 to 81 atoms): 231 to 233 s each on 16 vCPUs (Intel Xeon).", "optB88-vdW single point on a slab in our DFT code, with a search for lower electronic states, 2 runs (71 to 81 atoms): 79 to 113 s each on 16 vCPUs (Intel Xeon).", "RPBE single point on a slab in our DFT code, with a search for lower electronic states, 2 runs (71 to 81 atoms): 24 to 43 s each on 16 vCPUs (AMD EPYC).", "rev-vdW-DF2 force constants of an adsorbate by finite differences in our DFT code, 2 runs (81 atoms): 370 to 426 s each on 16 vCPUs (AMD EPYC, Intel Xeon)."]}